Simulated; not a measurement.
{"material": "amorphous Y₀.₆Dy₀.₄O₁.₅ on 4H-SiC", "family": "amorphous insulators on GaN and silicon carbide", "design": {"channel": "4H-SiC", "host": "Y", "guest": "Dy", "share": 0.4, "nitrogen": 0}, "what": "one cell of amorphous Y₀.₆Dy₀.₄O₁.₅", "formula": "Dy16Y24O60", "method": "Quenched from the melt with the learned potential PET-MAD, which also gave the vibrations, and relaxed with its cell in r²SCAN (our DFT code). The gap with vibrations is from one snapshot, so its difference from the gap at rest is noisy. A gap is at Γ. It passes over one filled level for every 20 anions, and up to as many empty ones that are spread over fewer than ten atoms. The optical permittivity is from r²SCAN in VASP.", "check_against_measurements": {"summary": "Barriers for holes were compared with 18 photoemission values from three groups, mostly of simple oxides on GaN. A change of insulator within one group's values was 0.63 eV off, against 1.03 eV for predicting no change, but among the metal oxides alone it was hardly better than predicting no change. Barriers for electrons failed the same check (1.6 eV off, no better than no change), and oxynitrides, the interface's own dipole and the other properties are unchecked.", "properties": {"barrier for holes": {"bar": "missed, with an error in a change of 0.63 eV, where 0.5 was allowed and predicting no change gives 1.03", "least_change_taken_as_resolved": "0.65 eV"}}, "failed": {"barrier for electrons": "an error in a change of 1.63 eV, against a bar of 0.50 and 1.60 for predicting no change"}}, "known_limit": "Against 12 measured cases on GaN and SiC, ten of this method's conduction edges were within about 0.8 eV, as often high as low. MgO's was about 3 eV too low, and that of an oxide of Al and Ti 1.5 eV too high. So a change in the barrier for electrons between insulators was no better than predicting none. Where our DFT code holds a lanthanide's 4f shell in the core, it uses pslibrary's PAW files with an added f projector. That projector was set by agreement with VASP, so a repeat in VASP isn't wholly independent.", "caveats": ["The learned potential treated Dy as Y. DFT has Dy with its 4f shell in the core, so the edges leave out any 4f levels.", "By our own rule, a cell is partly crystallised if its cations' strongest Bragg peak is over half a perfect crystal's. Glassy ones have 0.15 to 0.4 of it, and some lie between.", "The hybrid's gaps of these glasses can miss those of real films by about 2 eV either way. Silica's is 9.9 eV against a measured 8.9 (Afanas'ev and Stesmans, 2000), and MgO's barriers on GaN are 2.3 eV for holes and 0.1 for electrons, against a measured 1.2 and 2.8 (Supardan and colleagues, 2019)."], "quench_ps": 13.8, "partly_crystallised": false, "density_g_cm3": 6.044, "optical_permittivity_zz": 3.684, "gap_ev": {"r2scan": 3.806, "hse06": 4.787, "dielectric_dependent_pbe0": 5.71, "dielectric_dependent_pbe0_with_vibrations": 5.656}, "cations": {"Dy": {"anions_around": 5.938, "median_bond_angstrom": 2.276}, "Y": {"anions_around": 5.917, "median_bond_angstrom": 2.265}}, "largest_force_left_ev_angstrom": 0.035, "structure_from_learned_potential": {"lattice_angstrom": [[11.655, 0.0, 0.0], [0.0, 11.655, 0.0], [0.0, 0.0, 11.655]], "sites_fractional": [["O", 0.0422, 0.2186, 0.6567], ["Y", 0.4738, 0.6346, 0.7489], ["O", 0.2216, 0.468, 0.3866], ["O", 0.8119, 0.5204, 0.9651], ["Y", 0.8106, 0.5995, 0.2823], ["Y", 0.9876, 0.6696, 0.5972], ["O", 0.4976, 0.6674, 0.557], ["Y", 0.0985, 0.6017, 0.32], ["O", 0.3302, 0.5156, 0.6328], ["O", 0.1317, 0.5474, 0.9657], ["Dy", 0.65, 0.069, 0.5272], ["O", 0.3531, 0.3034, 0.057], ["Y", 0.9828, 0.3413, 0.244], ["O", 0.979, 0.1612, 0.1917], ["O", 0.4691, 0.4515, 0.4104], ["Dy", 0.482, 0.961, 0.2115], ["Dy", 0.0009, 0.3615, 0.7736], ["Y", 0.9436, 0.0416, 0.6747], ["O", 0.6619, 0.6705, 0.3663], ["Dy", 0.1615, 0.3335, 0.5112], ["O", 0.7908, 0.3403, 0.2298], ["O", 0.6617, 0.877, 0.8883], ["Y", 0.2046, 0.5477, 0.7715], ["Dy", 0.788, 0.1407, 0.2211], ["O", 0.3216, 0.0221, 0.8127], ["O", 0.8292, 0.9777, 0.1328], ["O", 0.0752, 0.9616, 0.3188], ["O", 0.1646, 0.3214, 0.1912], ["O", 0.5792, 0.4788, 0.6751], ["Y", 0.5261, 0.666, 0.2374], ["Y", 0.9807, 0.8746, 0.1782], ["O", 0.7401, 0.4332, 0.4534], ["Dy", 0.4537, 0.3706, 0.5932], ["O", 0.6362, 0.6567, 0.842], ["O", 0.3489, 0.6029, 0.8793], ["O", 0.9417, 0.6407, 0.4148], ["O", 0.5444, 0.3411, 0.1801], ["O", 0.9265, 0.8508, 0.6802], ["O", 0.4487, 0.0174, 0.0205], ["Y", 0.5012, 0.9736, 0.8083], ["Y", 0.8439, 0.296, 0.5315], ["Dy", 0.5085, 0.2134, 0.0299], ["Dy", 0.6206, 0.3283, 0.3525], ["O", 0.3613, 0.5715, 0.1775], ["O", 0.6656, 0.5756, 0.1429], ["O", 0.0556, 0.4957, 0.6504], ["Y", 0.7559, 0.797, 0.7408], ["O", 0.8027, 0.6277, 0.6576], ["Y", 0.7463, 0.209, 0.83], ["Y", 0.3777, 0.108, 0.498], ["O", 0.5127, 0.9988, 0.3977], ["O", 0.7496, 0.1804, 0.4032], ["O", 0.2957, 0.9313, 0.5234], ["O", 0.3081, 0.2446, 0.6188], ["O", 0.8798, 0.0607, 0.8465], ["O", 0.4959, 0.0378, 0.6324], ["O", 0.1085, 0.9946, 0.7486], ["Y", 0.7216, 0.4948, 0.7997], ["Dy", 0.9698, 0.1252, 0.0011], ["O", 0.5323, 0.2312, 0.4933], ["O", 0.7845, 0.1412, 0.6381], ["O", 0.1899, 0.356, 0.8105], ["Dy", 0.3504, 0.3935, 0.2322], ["O", 0.1664, 0.1521, 0.9591], ["O", 0.6357, 0.3529, 0.9087], ["Y", 0.0339, 0.8472, 0.859], ["O", 0.1281, 0.724, 0.727], ["Dy", 0.6658, 0.5862, 0.5297], ["Y", 0.2509, 0.8725, 0.703], ["O", 0.6678, 0.8815, 0.5961], ["Y", 0.961, 0.6017, 0.0278], ["O", 0.2902, 0.9907, 0.2069], ["O", 0.5776, 0.8135, 0.1306], ["O", 0.6051, 0.0977, 0.169], ["Y", 0.3443, 0.6004, 0.4632], ["O", 0.4279, 0.816, 0.7183], ["O", 0.2211, 0.8187, 0.9295], ["Dy", 0.7091, 0.7169, 0.0127], ["O", 0.4062, 0.7709, 0.3507], ["Y", 0.2639, 0.6643, 0.0338], ["O", 0.7754, 0.1887, 0.0259], ["O", 0.2452, 0.2016, 0.3953], ["O", 0.8226, 0.3557, 0.7197], ["O", 0.1806, 0.7041, 0.4572], ["O", 0.864, 0.7213, 0.1488], ["Y", 0.49, 0.8516, 0.5274], ["Dy", 0.2593, 0.9893, 0.9981], ["Y", 0.2287, 0.8559, 0.3543], ["Dy", 0.1788, 0.3399, 0.9999], ["O", 0.9973, 0.3172, 0.4265], ["Dy", 0.2081, 0.165, 0.7652], ["O", 0.1371, 0.7362, 0.1926], ["O", 0.989, 0.3125, 0.9549], ["O", 0.5982, 0.1176, 0.878], ["O", 0.0556, 0.9516, 0.027], ["Y", 0.1575, 0.1213, 0.2557], ["Dy", 0.6859, 0.0046, 0.0167], ["O", 0.9735, 0.5192, 0.1979], ["Y", 0.707, 0.4022, 0.0744], ["O", 0.8878, 0.7455, 0.9118]]}, "structure_after_r2scan": {"lattice_angstrom": [[11.891, 0.047, 0.073], [0.047, 11.727, 0.152], [0.073, 0.152, 11.221]], "sites_fractional": [["O", 0.0345, 0.2255, 0.6627], ["Y", 0.4722, 0.632, 0.7557], ["O", 0.2323, 0.4614, 0.3965], ["O", 0.8351, 0.4921, 0.9454], ["Y", 0.8147, 0.5898, 0.286], ["Y", 0.9829, 0.6807, 0.5993], ["O", 0.4956, 0.6712, 0.557], ["Y", 0.1006, 0.5916, 0.3243], ["O", 0.3345, 0.5213, 0.6389], ["O", 0.13, 0.55, 0.9686], ["Dy", 0.6465, 0.0706, 0.5282], ["O", 0.359, 0.2987, 0.0611], ["Y", 0.9842, 0.3399, 0.2136], ["O", 0.9778, 0.1541, 0.1981], ["O", 0.4775, 0.4593, 0.4097], ["Dy", 0.4838, 0.954, 0.204], ["Dy", 0.9923, 0.3722, 0.7931], ["Y", 0.9408, 0.0462, 0.6743], ["O", 0.6646, 0.672, 0.3573], ["Dy", 0.1591, 0.3214, 0.5039], ["O", 0.7948, 0.3416, 0.2265], ["O", 0.6606, 0.8772, 0.8874], ["Y", 0.1993, 0.5532, 0.7701], ["Dy", 0.785, 0.1431, 0.2195], ["O", 0.3152, 0.0251, 0.811], ["O", 0.8394, 0.9802, 0.1376], ["O", 0.0764, 0.9551, 0.3267], ["O", 0.1699, 0.3236, 0.1986], ["O", 0.576, 0.4774, 0.6747], ["Y", 0.5266, 0.6555, 0.2358], ["Y", 0.9787, 0.8666, 0.1894], ["O", 0.7453, 0.4432, 0.4469], ["Dy", 0.4483, 0.373, 0.5962], ["O", 0.637, 0.654, 0.8465], ["O", 0.3429, 0.5997, 0.884], ["O", 0.946, 0.6468, 0.4115], ["O", 0.5517, 0.3301, 0.1794], ["O", 0.9219, 0.8585, 0.6762], ["O", 0.4377, 0.0211, 0.0187], ["Y", 0.4952, 0.9727, 0.822], ["Y", 0.8497, 0.3013, 0.5242], ["Dy", 0.5131, 0.2069, 0.0285], ["Dy", 0.6235, 0.3348, 0.3557], ["O", 0.3581, 0.5661, 0.1831], ["O", 0.67, 0.5699, 0.1355], ["O", 0.0366, 0.5145, 0.6768], ["Y", 0.7527, 0.8001, 0.7349], ["O", 0.7953, 0.6349, 0.6501], ["Y", 0.7418, 0.2145, 0.8203], ["Y", 0.3802, 0.107, 0.5002], ["O", 0.5134, 0.0044, 0.3929], ["O", 0.7446, 0.1872, 0.4031], ["O", 0.3005, 0.9295, 0.524], ["O", 0.3065, 0.2448, 0.6202], ["O", 0.8709, 0.0562, 0.8552], ["O", 0.4955, 0.0356, 0.6366], ["O", 0.1026, 0.9979, 0.7514], ["Y", 0.7237, 0.4983, 0.7906], ["Dy", 0.9754, 0.1238, 0.0056], ["O", 0.5281, 0.2342, 0.4941], ["O", 0.7846, 0.1427, 0.6355], ["O", 0.1802, 0.3588, 0.8058], ["Dy", 0.3531, 0.3881, 0.2367], ["O", 0.1658, 0.1536, 0.9662], ["O", 0.6334, 0.3513, 0.9008], ["Y", 0.0301, 0.8488, 0.8589], ["O", 0.124, 0.7326, 0.7281], ["Dy", 0.6592, 0.5897, 0.5269], ["Y", 0.2532, 0.8734, 0.7124], ["O", 0.6663, 0.8841, 0.5855], ["Y", 0.9572, 0.5997, 0.0194], ["O", 0.289, 0.9874, 0.209], ["O", 0.5689, 0.8028, 0.1262], ["O", 0.6157, 0.0829, 0.1512], ["Y", 0.3467, 0.6025, 0.4605], ["O", 0.4279, 0.8153, 0.7283], ["O", 0.2202, 0.8209, 0.9278], ["Dy", 0.7065, 0.723, 0.0155], ["O", 0.408, 0.7717, 0.3435], ["Y", 0.258, 0.665, 0.0393], ["O", 0.7845, 0.1976, 0.0199], ["O", 0.2399, 0.1907, 0.399], ["O", 0.8252, 0.3577, 0.7136], ["O", 0.1832, 0.6963, 0.4595], ["O", 0.861, 0.7187, 0.1451], ["Y", 0.4887, 0.8548, 0.5277], ["Dy", 0.2535, 0.9883, 0.0018], ["Y", 0.2299, 0.8519, 0.3544], ["Dy", 0.1908, 0.3416, 0.0019], ["O", 0.999, 0.3271, 0.4132], ["Dy", 0.199, 0.167, 0.7652], ["O", 0.1376, 0.7335, 0.1968], ["O", 0.0028, 0.3171, 0.9903], ["O", 0.6016, 0.1153, 0.8748], ["O", 0.0555, 0.9486, 0.0326], ["Y", 0.154, 0.1149, 0.2573], ["Dy", 0.7171, 0.0093, 0.9993], ["O", 0.9761, 0.5227, 0.1978], ["Y", 0.7089, 0.3985, 0.0671], ["O", 0.8822, 0.7442, 0.9039]]}, "run_times": ["r²SCAN and HSE06 on the channel's crystal in our DFT code (8 atoms): 8 s on 16 vCPUs (Intel Xeon).", "melt, quench and vibrations of the glass with PET-MAD, 6 runs (100 atoms): 1,323 to 1,391 s each on 4 vCPUs (AMD EPYC, Intel Xeon).", "r²SCAN relaxation of the glass in our DFT code, 6 runs (100 atoms): 88 to 778 s each on 16 vCPUs (AMD EPYC, Intel Xeon).", "levels of the glass in our DFT code, once with HSE06 and twice with dielectric-dependent PBE0, 6 runs (100 atoms): 237 to 447 s each on 16 vCPUs (AMD EPYC, Intel Xeon).", "melt and quench of the insulator on the channel with PET-MAD, 10 runs (275 atoms): 742 to 2,177 s each on 16 vCPUs (AMD EPYC, Intel Xeon).", "r²SCAN relaxation of the stack in our DFT code, 10 runs (371 atoms): 262 to 1,004 s each on 16 vCPUs (AMD EPYC, Intel Xeon)."]}